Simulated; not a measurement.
{"formula": "Ba2ZnO3", "space_group": "C2/c", "property": "surface energy and band edges", "of": {"face": "(0 0 1)", "termination": "O, with Ba at 0.50 Å beneath it as cut"}, "method": {"name": "r²SCAN on a slab, with HSE06 for the band edges that are marked so", "program": "dft", "known_error": "In our tests on ten faces, ionisation energies were on average 0.4 eV off in HSE06 and 0.8 in r²SCAN, and up to 1.1 and 1.7 too low (MgO), and seven faces' affinities 0.3 and 0.4 eV off on average, and up to 0.9 and 1.2; the surface energy is untested."}, "notes": ["The band edges are the crystal's own, and leave out the face's states in the gap.", "The cut breaks 18.0 Ba–O (2.66 to 2.74 Å) bonds per nm², for the two new faces together.", "The slab is bare and stoichiometric. A learned potential (PET-OMat) chose its cut and starting positions, from which r²SCAN relaxed it, with its middle held. A reconstruction may have been missed.", "The remaining notes are on the crystal's structure and ground state.", "The gap in r²SCAN is typically 20 to 30% too narrow, by our tests."], "values": {"surface_energy_J_per_m2": 0.83, "ionisation_energy_eV": 4.35, "electron_affinity_eV": 0.91, "ionisation_energy_hse06_eV": 5.09, "electron_affinity_hse06_eV": 0.68, "gap_at_face_eV": 2.89, "filled_surface_states_above_valence_top_eV": 0.22, "empty_surface_states_below_conduction_bottom_eV": 0.33, "tensile_surface_stress_averaged_over_directions_N_per_m": 0.9, "outer_atoms_move_out_from_slab_middle_A": {"O": -0.2}}, "structure": {"cell": {"a": 5.85, "b": 11.374, "c": 12.583, "beta": 93.3}, "sites": [["Ba", "8f", 0.2336, 0.2051, 0.3474], ["Ba", "8f", 0.2409, 0.1037, 0.925], ["Zn", "8f", 0.2294, 0.4983, 0.8362], ["O", "4e", 0, 0.0031, 0.25], ["O", "4e", 0, 0.4063, 0.25], ["O", "8f", 0.1817, 0.3297, 0.8669], ["O", "8f", 0.2271, 0.0985, 0.5352]], "relaxed_in": "r²SCAN", "starting_structure": "a measured one from the Crystallography Open Database", "slab": {"atoms": 48, "thickness_A": 25.1, "surface_cell": {"a": 5.85, "b": 6.4, "gamma": 62.8}}}, "ground_state": {"method": "r²SCAN", "program": "dft", "energy_above_hull_meV_per_atom": 0, "magnetic_order": "none"}, "run_times": {"this_property": ["The learned potential PET-OMat, first guess at the structure, which DFT may not use (24 atoms): 11 s on 4 vCPUs (AMD EPYC).", "The learned potential PET-OMat, screening and relaxations of candidate slabs, 3 runs (at most 128 atoms): from 58 s (1 face) to 12 min (18 faces) on 16 vCPUs (AMD EPYC), summing to 16 min.", "r²SCAN relaxation in a fixed cell, 8 runs (cell with vacuum): from 48 s (48 atoms, 9 k-points, 4 steps) to 43 min (144 atoms, 4 k-points, 6 steps) on 16 vCPUs, summing to 73 min.", "r²SCAN single point, 10 runs: from 10 s (24 atoms, 36 k-points) to 5.8 min (144 atoms, 4 k-points, cell with vacuum) on 16 vCPUs, summing to 13 min.", "r²SCAN single point, 5 runs: from 11 s (24 atoms, 6 k-points, cell with vacuum) to 40 s (48 atoms, 3 k-points, cell with vacuum) on 4 vCPUs, summing to 2.2 min.", "r²SCAN single point with band energies, 4 runs (cell with vacuum): from 50 s (48 atoms, 16 k-points, bands at 29 k-points) to 7.6 min (144 atoms, 4 k-points, bands at 12 k-points) on 16 vCPUs, summing to 16 min.", "r²SCAN single point with band energies, 2 runs (24 atoms, bands at 1 k-point): 23 s (20 k-points) and 31 s (24 k-points) on 4 vCPUs (AMD EPYC).", "HSE06 single point with band energies (24 atoms, 20 k-points, bands at 1 k-point): 92 s on 16 vCPUs (AMD EPYC).", "HSE06 single point (96 atoms, 2 k-points, cell with vacuum): 53 min on 32 vCPUs (Intel Xeon).", "HSE06 single point, 3 runs (cell with vacuum): from 2.6 min (24 atoms, 6 k-points) to 10 min (48 atoms, 3 k-points) on 16 vCPUs, summing to 17 min.", "Together these used 65 vCPU-hours.", "These runs were for 4 cuts of its faces together."]}}